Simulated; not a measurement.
{"material": "amorphous H₃₂N₃₁B₂₂Si₁₅ at 1.967 g/cm³", "nominal_atomic_percent": {"B": 22.0, "H": 32.0, "N": 31.0, "Si": 15.0}, "how_its_cells_were_made": "Learned potentials (NEPs) cooled 6 melts of about 130 atoms (starting temperature 3200 to 4000 K) at 6.9 to 34 K/ps, at the stated density. Of several coolings of each, the amorphous one of lowest energy was annealed by the learned potential PET-MAD. The amorphous ones were 6 from the NEP fitted to PBEsol. VASP, in r²SCAN+rVV10 without spin, then relaxed each glass's atoms at 0 K. Springs hindered gas molecules from forming while it was hot. The density is an input. So fast a quench leaves far more dangling bonds than a real film has, and the composition may really crystallise or unmix.", "remarks": ["Some of these results are doubtful; see the notes after them."], "cell": "Number 6 of 6. One cell's values scatter about the glass's.", "atoms_in_the_cell": {"B": 29, "H": 42, "N": 41, "Si": 20}, "structure": {"method": "A learned potential's quench, last relaxed in r²SCAN+rVV10 by our DFT code.", "cubic_cell_side_angstrom": 10.799, "positions_angstrom": {"B": [[6.81, 9.9, 9.7], [3.3, 4.21, 8.62], [8.25, 6.5, 3.19], [9.49, 2.33, 7.16], [3.64, 2.28, 5.16], [7.52, 4.26, 3.79], [2.08, 4.1, 4.36], [7.23, 6.91, 0.98], [8.48, 0.55, 8.49], [1.51, 7.3, 1.15], [9.59, 6.87, 9.9], [7.0, 9.92, 7.17], [1.38, 4.54, 7.35], [3.37, 5.86, 2.77], [9.04, 10.71, 6.17], [3.99, 1.13, 1.37], [2.32, 3.33, 6.77], [2.8, 3.24, 0.21], [9.42, 2.58, 9.7], [10.74, 4.07, 5.76], [3.75, 9.51, 0.64], [3.16, 6.57, 0.1], [0.29, 3.3, 0.86], [8.1, 0.85, 0.09], [10.35, 7.47, 4.09], [3.18, 2.07, 7.49], [4.78, 6.4, 8.79], [10.63, 9.8, 4.28], [5.09, 1.04, 3.56]], "H": [[9.48, 9.51, 1.2], [7.17, 7.78, 0.07], [1.82, 2.2, 7.23], [0.93, 9.89, 10.73], [0.86, 0.3, 7.64], [1.85, 8.42, 1.41], [0.43, 2.84, 1.96], [6.08, 6.59, 1.32], [3.25, 8.92, 10.54], [2.13, 5.37, 1.35], [2.62, 6.09, 6.18], [6.28, 4.2, 10.15], [6.93, 4.59, 7.21], [0.02, 5.04, 1.97], [6.0, 6.55, 8.72], [1.16, 7.22, 7.7], [0.86, 0.72, 1.66], [8.16, 1.46, 4.44], [3.19, 1.5, 8.54], [7.62, 5.98, 0.34], [3.52, 9.22, 3.55], [3.59, 8.13, 5.49], [9.76, 7.35, 0.17], [6.82, 3.44, 4.28], [1.55, 1.18, 5.36], [0.6, 7.37, 4.65], [8.72, 7.28, 9.19], [5.25, 4.0, 2.23], [2.0, 9.19, 8.92], [0.9, 10.06, 3.8], [0.44, 7.01, 1.59], [5.18, 3.48, 6.12], [1.94, 9.68, 6.05], [10.66, 8.28, 9.35], [5.71, 2.55, 8.46], [7.46, 4.11, 1.16], [10.45, 1.61, 3.53], [8.45, 5.5, 7.69], [6.4, 1.46, 6.74], [3.56, 10.08, 8.54], [1.39, 1.36, 10.18], [5.6, 1.98, 10.71]], "N": [[9.84, 8.74, 3.7], [2.66, 3.27, 5.36], [9.82, 2.94, 5.84], [7.18, 5.62, 3.7], [2.96, 4.55, 3.27], [7.8, 9.96, 5.95], [6.01, 8.27, 4.14], [7.58, 10.09, 2.93], [10.27, 5.65, 9.53], [0.63, 4.33, 4.46], [4.79, 8.79, 1.38], [3.64, 3.5, 9.91], [5.26, 0.82, 2.13], [3.86, 1.43, 6.32], [1.44, 3.92, 0.24], [8.89, 3.69, 3.22], [1.96, 4.87, 8.59], [9.54, 6.31, 3.83], [9.6, 3.15, 8.38], [4.42, 6.61, 10.33], [9.77, 3.18, 0.25], [5.71, 8.97, 9.63], [7.98, 1.52, 1.38], [8.77, 1.29, 9.71], [5.66, 0.22, 4.58], [1.76, 6.86, 10.38], [3.34, 2.44, 1.35], [9.06, 0.95, 7.24], [10.29, 10.49, 5.48], [4.28, 2.15, 3.9], [8.07, 7.41, 2.12], [4.04, 7.53, 7.97], [4.42, 6.66, 3.23], [5.56, 9.85, 7.03], [4.47, 5.01, 8.18], [5.25, 6.09, 5.84], [0.09, 4.99, 6.86], [3.25, 0.03, 0.81], [7.2, 10.52, 0.13], [7.56, 10.24, 8.49], [2.67, 6.24, 1.51]], "Si": [[1.28, 7.93, 8.98], [1.07, 5.23, 9.95], [6.82, 0.26, 1.73], [8.77, 8.96, 2.37], [5.32, 0.58, 6.25], [4.01, 3.32, 2.68], [1.56, 0.32, 0.42], [4.63, 9.1, 8.27], [3.81, 6.96, 6.38], [8.5, 3.11, 1.44], [9.71, 4.88, 8.09], [1.07, 0.07, 6.19], [10.31, 4.89, 3.33], [9.38, 2.26, 4.3], [6.83, 9.76, 4.45], [5.51, 4.71, 6.86], [4.63, 8.39, 3.05], [5.49, 7.82, 0.12], [5.78, 6.55, 4.32], [5.34, 3.11, 9.78]]}}, "density": {"method": "It's an input.", "g_per_cm3": 1.97}, "pressure": {"method": "The static pressure at that density, in r²SCAN+rVV10 by our DFT code.", "known_error": "It was within 1.5 GPa of VASP's in 19 films. It depends on the quench, and isn't a prediction of a deposited film's stress.", "gpa": 2.1}, "thermal_conductivity": {"method": "Calculated by the harmonic theory of Allen and Feldman, in r²SCAN+rVV10 without spin, by our plane-wave PAW DFT code. That relaxed the cell's atoms again at its volume, to 0.003 eV/Å, and found its force constants by perturbation theory, at 500 eV and the k-point (¼, ¼, ¼). They were interpolated to 4×4×4 wavevectors, with the long-ranged forces of the Born charges. A mode's diffusivity sums its couplings to the others by the heat flux, and we gave that sum's delta function a Gaussian's standard deviation of 2 meV, which is four spacings of the lower half of the modes. The modes have Bose–Einstein statistics, and the structure is frozen at every temperature. Anharmonicity, the long free paths of sound waves, any electrons' heat and a film's interfaces are left out.", "known_error": "It failed its check, and can read far too low. For 17 films of silicon nitride, silicon and carbon at room temperature, it gave a median 0.7 of the measured value, and 0.4 to 1.0 for eight in ten. It told them apart no better than one constant does. Hydrogenated silicon came out at a third of the measured value, and a bulk diamond-like carbon at under a tenth. Three carbon films read 0.8 to 1.5 at room temperature, and 0.4 to 0.9 at 100 K.", "at_300_k_w_per_m_k": 0.76, "along_x_y_and_z_at_300_k_w_per_m_k": [0.636, 0.737, 0.907], "by_temperature_w_per_m_k": {"100 K": 0.322, "150 K": 0.474, "200 K": 0.592, "250 K": 0.685, "300 K": 0.76, "400 K": 0.871, "500 K": 0.945, "600 K": 0.996}}, "dielectric_response": {"method": "Perturbation theory in r²SCAN+rVV10 by our DFT code, on a shifted 2×2×2 mesh, with the ions' part from the harmonic modes at Γ. One soft mode can dominate that part in a cell.", "known_error": "These weren't checked against measurements, and defect levels in a quenched cell's gap can inflate them. In 16 cells the electronic constant was a median 7% above that of a method in VASP, and the static one 11%.", "electronic_dielectric_constant": 3.55, "static_dielectric_constant": 6.51, "mean_born_charges_e": {"B": 1.74, "H": -0.36, "N": -2.18, "Si": 2.72}}, "notes_on_the_results": {"remarks": ["The cells together hold free molecules, which a real film might lose: 1 H6Si2."]}, "run_times": ["r²SCAN+rVV10 relaxation, perturbation theory with a field and Allen–Feldman sums in our DFT code (132 atoms): 749 s on 16 vCPUs (AMD EPYC)."]}